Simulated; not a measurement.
{"formula": "Ni2CuSb", "space_group": "Fm-3m", "property": "relaxed structure and formation energy", "method": {"name": "r²SCAN", "program": "dft", "known_error": "On compounds other than oxides and halides in our tests, it missed measured formation enthalpies by 0.06 eV per atom and volumes by 1.6% on average. Its competing phases and elements may have used one too. Put on one zero, their energies agreed within 0.13 meV per atom in nine of ten, but about one magnetic run in fifty ended in another state."}, "notes": ["A learned potential took the relaxation's first steps, and DFT finished it. No distortion of lower symmetry was looked for, except any that an order of spins or orbitals brings, so the crystal may be unstable against one.", "The values with spin–orbit coupling rest on a further run, with no atom moved. All the others leave it out.", "The hull is built from a list of measured and predicted phases of these elements, in the same method. Most of those were relaxed by a learned potential and then loosely by DFT, which in a few left the potential's cell as it was.", "In our tests the cohesive energies of 22 transition metals missed by 0.4 eV per atom on average, and a compound carries its elements' errors in proportion.", "The states at the Fermi level are averaged over about 0.1 eV.", "The formation energy is relative to ferromagnetic fcc Ni, fcc Cu and rhombohedral Sb.", "Our list of phases has no other structure of this formula, so none was compared."], "structure": {"cell": {"a": 5.924}, "sites": [["Ni", "8c", 0.25, 0.25, 0.25], ["Cu", "4a", 0, 0, 0], ["Sb", "4b", 0.5, 0.5, 0.5]], "relaxed_in": "r²SCAN", "before_relaxation": {"source": "a calculated one from the Materials Project", "space_group": "Fm-3m", "cell": {"a": 5.978}, "sites": [["Ni", "8c", 0.25, 0.25, 0.25], ["Cu", "4a", 0, 0, 0], ["Sb", "4b", 0.5, 0.5, 0.5]]}}, "values": {"formation_energy_eV_per_atom": -0.061, "energy_above_hull_meV_per_atom": 67, "cohesive_energy_eV_per_atom": 4.0, "band_gap_eV": 0.0, "states_at_fermi_level_per_eV_per_atom": 0.47, "unenhanced_sommerfeld_coefficient_mJ_per_K2_per_mol_of_atoms": 1.1, "density_g_per_cm3": 9.67, "volume_Å3_per_atom": 13.0, "magnetic_order": "none", "formation_energy_with_spin_orbit_eV_per_atom": -0.057, "band_gap_with_spin_orbit_eV": 0.0, "states_at_fermi_level_with_spin_orbit_per_eV_per_atom": 0.47, "dimensions_of_bonding": 3, "is_polar": false, "nearest_neighbours_Å": {"Ni–Cu": 2.57, "Ni–Sb": 2.57}, "neighbours": {"Ni": "4 Sb at 2.57 Å, 4 Cu at 2.57 Å and 6 Ni at 2.96 Å", "Cu": "8 Ni at 2.57 Å and 6 Sb at 2.96 Å", "Sb": "8 Ni at 2.57 Å and 6 Cu at 2.96 Å"}, "lowest_mixture_of_other_formulas": [{"formula": "NiSb", "space_group": "P6_3/mmc", "share_of_atoms": 0.5, "formation_energy_eV_per_atom": -0.255, "structure_is_from": "the Materials Project"}, {"formula": "Cu", "share_of_atoms": 0.25}, {"formula": "Ni", "share_of_atoms": 0.25}], "energy_above_that_mixture_meV_per_atom": 67}, "notes_on_the_results": {"notes": ["The relaxed crystal is itself among the listed phases, one from the Materials Project, and the Materials Project or the COD lists a sample in its space group.", "No lower state came from starting with parallel spins."]}, "run_times": {"relaxation_and_ground_state": ["r²SCAN single point, 4 runs (4 atoms): from 5 s (9×9×9 k-mesh, light settings) to 7 s (6×6×6 k-mesh, spin-polarised) on 4 vCPUs, summing to 23 s.", "r²SCAN relaxation, 2 runs (4 atoms): 8 s (9×9×9 k-mesh, 5 steps) and 15 s (16×16×16 k-mesh, 4 steps) on 4 vCPUs.", "r²SCAN single point with band energies (4 atoms, 1,024 k-points, bands at 145 k-points): 5 s on 4 vCPUs (AMD EPYC).", "r²SCAN single point with density of states (4 atoms, 14×14×14 k-mesh): 7 s on 4 vCPUs (Intel Xeon).", "r²SCAN+SOC single point with density of states (4 atoms, 14×14×14 k-mesh): 9 s on 16 vCPUs (AMD EPYC).", "Together these used 6.3 vCPU-minutes."]}}